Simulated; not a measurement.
{"formula": "NaTlCuCl6", "space_group": "C2", "property": "Bader charges", "method": {"name": "r²SCAN+U+rVV10 (U = 3 eV on Cu), with Bader's analysis of the density", "program": "our DFT code", "known_error": "In our tests on over 100 crystals, our DFT code's and VASP's mean charges of an element differed by 0.01 e in the median, and by about 0.3 e at most, in perchlorates, where our DFT code's match a calculation with all the electrons."}, "notes": ["A Bader charge is not an oxidation state: in a salt it's usually smaller, and in an alloy it also counts how the atoms share the space.", "Our own script averages the atoms' charges, and gives any maximum of the density on a bond between two like atoms of a non-metal or metalloid to those atoms.", "The values leave out spin–orbit coupling.", "The remaining notes are on the crystal's structure and ground state.", "In our tests on five chlorides and bromides, the gap in r²SCAN with a U was up to 1.5 eV too narrow.", "r²SCAN+U+rVV10 can choose the wrong magnetic order, or give one to a crystal that really has none.", "Where Cu is beyond divalent, the gap and the moments can be false: r²SCAN with a U gave both to LaCuO₃, whose films are paramagnetic metals (Wang et al., arXiv:2504.07369, 2025).", "With a U, an order of the d orbitals can distort a crystal far more than it really does."], "caution": "The crystal's structure or ground state is in some doubt; see the notes after the results.", "structure": {"cell": {"a": 6.716, "b": 10.689, "c": 6.081, "beta": 93.78}, "sites": [["Na", "2a", 0, 0, 0], ["Tl", "2b", 0, 0.6706, 0.5], ["Cu", "2b", 0, 0.3245, 0.5], ["Cl", "4c", 0.1363, 0.4793, 0.7334], ["Cl", "4c", 0.1641, 0.1742, 0.7172], ["Cl", "4c", 0.1833, 0.8196, 0.759]], "relaxed_in": "r²SCAN+U+rVV10 (U = 3 eV on Cu)", "starting_structure": "a calculated one from the Alexandria database"}, "values": {"mean_charges_e": {"Na": 0.89, "Tl": 1.4, "Cu": 1.05, "Cl": -0.56}, "mean_basin_volumes_Å3": {"Na": 9.5, "Tl": 17.7, "Cu": 10.6, "Cl": 29.9}}, "ground_state": {"method": "r²SCAN+U+rVV10", "program": "our DFT code", "energy_above_hull_meV_per_atom": 16, "magnetic_order": "antiferromagnetic"}, "notes_on_the_results": {"notes": ["The remaining notes are on the crystal's structure and ground state.", "The crystal's relaxation began in space group P312 with 9 atoms in the primitive cell, and didn't keep that symmetry."]}, "run_times": {"this_property": ["Our DFT code, r²SCAN+U+rVV10 single point with Bader charges (18 atoms, 90 k-points, spin-polarised): 67 s on 16 vCPUs (Intel Xeon)."]}}